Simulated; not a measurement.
{"formula": "Sr2CaAl9", "space_group": "R-3m", "property": "optical response and colour of a metal", "method": {"name": "r²SCAN", "program": "dft", "known_error": "In our tests on 21 metals, its reflectance near 633 nm missed the measured one by 4 percentage points in the median, but by 19 to 28 in copper, TiN and AuAl₂, and in an earlier test by 38 in VN."}, "notes": ["The spectrum is that of independent particles, without local fields or spin–orbit coupling. The free electrons' damping isn't calculated, but taken as 0.1 eV. The transitions between bands are smeared by 0.1 eV, and their lifetimes, which would smooth peaks and dips, are left out.", "A reflectance is a flat surface's at normal incidence, and the colour is that of its mirror reflection in daylight. They and ε are means over polarisations. The film is free-standing and has that mean ε, and the sunlight is AM1.5G. The sphere is far smaller than the wavelength, and a value for a range is a mean over photon energy.", "The lowest plasmon is taken as the first energy at which ε₁ rises through zero with an ε₂ under 2, or under 5 if that zero is sharp. The strongest peak of energy loss can lie far higher. Over 8 eV ε₁ often grazes zero, so the plasmon can be many eV wide, and another zero could have counted. Its energy hasn't been tested against measurement."], "values": {"unscreened_plasma_energy_of_free_electrons_eV": 4.1, "least_unscreened_plasma_energy_over_polarisations_eV": 3.86, "polarisation_of_plasmon_and_onset": "none, as they are those of the mean ε", "lowest_plasmon_eV": 13.08, "interband_onset_eV": null, "reflectance_percent": {"450 nm": 65, "550 nm": 65, "633 nm": 66, "650 nm": 66}, "permittivity_at_633_nm": {"ε1": -11, "ε2": 26}, "interband_ε2": {"0.5 eV": 97, "0.75 eV": 77, "1 eV": 56, "1.25 eV": 41, "1.5 eV": 35, "2 eV": 25, "3 eV": 15, "5 eV": 3.2}, "plasmonic_quality_−ε1/ε2_at_633_nm": 0.41, "colour_CIELAB": {"L*": 85, "a*": 0, "b*": 0, "C*": 0}, "sunlight_absorbed_by_an_opaque_piece_percent": 31, "daylight_through_a_10_nm_film_percent": 17, "width_of_hyperbolic_range_eV": 0.0, "absorption_of_a_small_sphere_in_water_um2_per_um3": {"400 to 700 nm": 12, "700 to 1350 nm": 3.5}, "mean_interband_ε2_from_800_to_2500_nm": 58}, "structure": {"cell": {"a": 5.75, "c": 27.007}, "sites": [["Sr", "6c", 0, 0, 0.1421], ["Ca", "3a", 0, 0, 0], ["Al", "3b", 0, 0, 0.5], ["Al", "6c", 0, 0, 0.3349], ["Al", "18h", 0.1639, 0.8361, 0.2535]], "relaxed_in": "r²SCAN", "starting_structure": "a calculated one from the Alexandria database"}, "ground_state": {"method": "r²SCAN", "program": "dft", "energy_above_hull_meV_per_atom": 65, "magnetic_order": "none"}, "notes_on_the_results": {"notes": ["The free electrons' plasma energy is 4.10 eV (4.2 across c and 3.9 along c). With the transitions between bands, the lowest plasmon lies at 13.08 eV, where the mean ε₁ rises through zero and ε₂, with the free electrons' part, is 0.12.", "The mean ε₂ of the transitions between bands is already over 1 at 0.3 eV, the lowest energy that is looked at, so no onset is given. A clear window, in which it stays under 1 just above the plasmon, is looked for only where the plasmon lies under 5 eV.", "At 633 nm, depending on the polarisation, it reflects 65% across c and 69% along c, a contrast of 4 points.", "The absorption of a small sphere of it in water has no strong, clear peak between 0.5 and 5 eV, but rises to 103 μm² per μm³ by 5 eV. The sphere's plasmon needs ε₁ near −3.5 and a small ε₂.", "From 0.66 eV to 0.81 eV, ε₁ is negative for one polarisation and positive for another. But to count as hyperbolic it has to be larger in size than ε₂ in both, and no such range is 0.05 eV wide. Within that stretch it comes nearest at 0.72 eV, where ε is −27 + 81i across c and 4.3 + 85i along c."]}, "run_times": {"this_property": ["r²SCAN single point with independent-particle optics (12 atoms, 256 k-points, 121 bands, k·p interpolation between the k-points): 60 s on 4 vCPUs (AMD EPYC)."]}}